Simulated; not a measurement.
{"formula": "RbBO2", "space_group": "R-3c", "property": "the cohesive energy", "method": {"name": "diffusion Monte Carlo on cohesion, starting from the crystal as relaxed in r²SCAN", "program": "QMCPACK 4.4.0; Quantum ESPRESSO 7.5", "as_run": ["QMCPACK calculated the energy by diffusion Monte Carlo, with the nodes of LDA's orbitals, for the structure that r²SCAN relaxed, and moved no atom."], "by_quantity": ["cohesive energy: diffusion Monte Carlo"], "in_general": "Fixed-node diffusion Monte Carlo on LDA's orbitals with ccECP pseudopotentials, extrapolated from two supercells and two time steps, without vibrations or spin–orbit coupling. In our tests this set-up missed twelve simple crystals' measurements without zero-point energy (Goldzak et al., 2022) by 0.05 eV per atom on average and 0.12 at most. r²SCAN's average was 0.06. This set-up missed some compounds of Ti or later groups' metals by up to 0.8. Quantum ESPRESSO gives the crystal's orbitals and size corrections, and QMCPACK its energy. The free atoms are QMCPACK's on PySCF's orbitals, or PySCF's alone for H, Li, Be, Na and Mg. Our own scripts extrapolate the energies.", "caveats": ["The error is that of the walks' statistics and of the extrapolation from two supercells to an endless crystal, with an allowance for the fixed nodes and the pseudopotentials. That allowance, 0.06 eV per atom, mostly cancels between two forms of one formula. But a run scatters by about 0.02, or about its statistical error where that is larger, and such scatter doesn't cancel."]}, "notes": ["QMCPACK calculated the energy by diffusion Monte Carlo, with the nodes of LDA's orbitals, for the structure that r²SCAN relaxed, and moved no atom.", "The error is that of the walks' statistics and of the extrapolation from two supercells to an endless crystal, with an allowance for the fixed nodes and the pseudopotentials. That allowance, 0.06 eV per atom, mostly cancels between two forms of one formula. But a run scatters by about 0.02, or about its statistical error where that is larger, and such scatter doesn't cancel. The statistical error is a chosen aim, which longer walks would lower."], "structure": {"cell": {"a": 13.178, "c": 7.719}, "sites": [["Rb", "18e", 0.4388, 0, 0.25], ["B", "18e", 0.1097, 0, 0.25], ["O", "18e", 0.2096, 0, 0.25], ["O", "18e", 0.8952, 0, 0.25]], "relaxed_in": "r²SCAN", "starting_structure": "a measured one from the Crystallography Open Database"}, "values": {"cohesive_energy_by_diffusion_Monte_Carlo_in_eV_per_atom": 5.61, "correction_by_diffusion_Monte_Carlo_to_the_cohesive_energy_in_eV_per_atom": 0.01}, "notes_on_the_results": {"notes": ["Cohesive energy by diffusion Monte Carlo: 5.61 ± 0.08 eV per atom, from free atoms with the same pseudopotentials, without zero-point motion.", "r²SCAN itself gives 5.60 eV per atom, so the correction by diffusion Monte Carlo is 0.01 ± 0.08.", "The walks were in supercells of 24 and 72 atoms at a time step of 0.025 Ha⁻¹, and in the smaller at 0.05 too. Their cohesive energies were first corrected in LDA, by −0.006 and +0.000 eV per atom for their k-points, and by −0.253 and −0.084 for their size, after Kwee, Zhang and Krakauer (2008). The extrapolation to an endless crystal then changes the larger's by +0.027, and that to no time step by −0.053. The walks' statistics alone give an error of 0.024."], "on_the_method": {"uncertainty_of_the_calculation": {"cohesive energy": "0.08 eV per atom"}}}, "run_times": {"this_calculation": ["Quantum ESPRESSO, LDA ground states without and with the KZK finite-size correction (24 atoms, 4×4×4 k-mesh, 420 Ry cutoff): 22 min on 32 vCPUs (AMD EPYC)."]}}